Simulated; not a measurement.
{"formula": "BaCaCr2O8", "space_group": "P-3m1", "property": "electric field gradients and quadrupole couplings", "method": {"name": "r²SCAN", "program": "dft", "known_error": "In our tests on 74 crystals, 83 quadrupole couplings of various elements lay typically 10% from the measured ones, and within 25% four times in five, though small ones can be far off."}, "notes": ["The gradients are for atoms at rest. Vzz is the tensor's principal value of largest size. A coupling is the size of eQVzz/h, for the isotope's tabulated quadrupole moment Q (Stone, IAEA, INDC(NDS)-0833, 2021). A site's number counts its element's sites in the structure's order.", "The remaining notes are on the crystal's structure and ground state.", "In a chromate or an alkali metal's vanadate, the gap in r²SCAN can be too wide, as four were by 15 to 23% in our tests."], "structure": {"cell": {"a": 5.599, "c": 7.658}, "sites": [["Ba", "1a", 0, 0, 0], ["Ca", "1b", 0, 0, 0.5], ["Cr", "2d", "1/3", "2/3", 0.2224], ["O", "2d", "1/3", "2/3", 0.0106], ["O", "6i", 0.1728, 0.8272, 0.291]], "relaxed_in": "r²SCAN", "starting_structure": "a calculated one from the Alexandria database"}, "values": {"sites": {"Ba": {"Vzz_1e21_V_per_m2": -17.2, "asymmetry": 0.0, "isotope": "137Ba", "quadrupole_coupling_size_MHz": 97.9, "highest_NQR_line_MHz": 49.0}, "Ca": {"Vzz_1e21_V_per_m2": -3.42, "asymmetry": 0.0, "isotope": "43Ca", "quadrupole_coupling_size_MHz": 3.38, "highest_NQR_line_MHz": 0.724}, "Cr": {"Vzz_1e21_V_per_m2": 1.04, "asymmetry": 0.0, "isotope": "53Cr", "quadrupole_coupling_size_MHz": 3.76, "highest_NQR_line_MHz": 1.88}, "O1": {"Vzz_1e21_V_per_m2": 2.37, "asymmetry": 0.0, "Vzz_axis": "along c (towards a neighbouring Cr)", "isotope": "17O", "quadrupole_coupling_size_MHz": 1.47, "highest_NQR_line_MHz": 0.441}, "O2": {"Vzz_1e21_V_per_m2": 3.45, "asymmetry": 0.01, "Vzz_axis": "towards a neighbouring Cr", "isotope": "17O", "quadrupole_coupling_size_MHz": 2.14, "highest_NQR_line_MHz": 0.64}}}, "ground_state": {"method": "r²SCAN", "program": "dft", "energy_above_hull_meV_per_atom": 41, "magnetic_order": "none"}, "notes_on_the_results": {"notes": ["By Löwdin's projections, O1's p orbital along the axis of Vzz holds 1.50 electrons, and the two across it 1.59 each on average; O2's p orbital along the axis of Vzz holds 1.51 electrons, and the two across it 1.63 each on average. These counts move charge from anions to cations, so they compare only between sites with like neighbours, and to about 0.03 electron. In our tests an imbalance of under 0.2 electron followed the gradient poorly."]}, "run_times": {"this_property": ["r²SCAN single point with electric field gradients (12 atoms, 240 k-points): 11 s on 4 vCPUs (AMD EPYC).", "r²SCAN single point (12 atoms, 240 k-points): 11 s on 4 vCPUs (AMD EPYC).", "Together these used 88 vCPU-seconds."]}}